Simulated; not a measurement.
{"title": "NH₃(g) → NH₂* + H*, at the two atoms of one dimer (bare As and bare As) on GaAs(001)-c(4×4)β", "sort": "dissociative adsorption", "process": "epitaxy on GaAs from the vapour, or its doping, pretreatment or contamination", "equation": "NH₃(g) → NH₂* + H*", "surface": "GaAs(001)-c(4×4)β: blocks of three As dimers on a whole layer of As. It is clean. The site is the two atoms of one dimer (As and As), which are bare. That dimer is the middle one of its block. In the equation, * marks a group on the surface.", "molecules": ["ammonia"], "series": [{"series": "dissociative adsorption, as the reaction changes (crystal: GaAs; face: (001)-c(4×4)β; cover of the other sites: none; at the two atoms of one dimer (bare As and bare As))", "what_changes": "the reaction", "here": "NH₃(g) → NH₂* + H*"}, {"series": "dissociative adsorption, as the face changes (reaction: NH₃(g) → NH₂* + H*; crystal: GaAs; cover of the other sites: none)", "what_changes": "the face", "here": "(001)-c(4×4)β, at the two atoms of one dimer (bare As and bare As)"}], "method": {"slab": "The slab has 8 atomic layers, and was built at the bulk's r²SCAN+rVV10 lattice constants. Its lowest two layers are held, as is the underside's ending of H on three dangling bonds in four. The top's reconstruction and cover were chosen, and weren't tested against others. For this record DFT relaxed all but the 28 held atoms of the slab's 74 (Ga₂₄As₃₈H₁₂), in a periodic cell of 11.30 by 11.30 Å at 90° (1.28 nm²) that is 27.5 Å high.", "dft": "Plane-wave PAW DFT in our DFT code, with a cutoff of 510 eV (around which the plane waves fade out), a 2×2 mesh of k-points shifted from Γ by 0.5 and 0.5 of a step, Gaussian smearing of 0.02 eV and a dipole correction. Each gas is one molecule in a box, at the same cutoff. Structures were converged on r²SCAN+rVV10's own forces, to 0.03 eV/Å unless a doubt says otherwise, by our optimiser, in which a learned potential only chooses the next point. Each energy is then a single point with a search for lower electronic states, magnetic ones included. The values in HSE06-D3(BJ), rev-vdW-DF2 and RPBE are such single points on r²SCAN+rVV10's structures, and not those methods' own minima or saddles. RPBE has no dispersion term, so can put a state that dispersion binds, as it does a large adsorbed molecule, far too high.", "search": "Paths were searched with the potential PET-MAD (PET-MAD-S 1.6, learned from r²SCAN without spin), with D3(BJ) added. From 2 choices of reacting atoms it relaxed 99 poses with the bonds half made, tried to climb from 5 of them to saddles, and drove the bonds from 10 other starts, and found 15 paths, repeats included. One of the lowest paths was then tried in DFT. Each saddle has a negative curvature in DFT, and was followed down on both sides. A lower path, or another reaction altogether, may exist. Any barrier between the gas and the path's start wasn't searched for in DFT.", "zero_point_terms": "They are harmonic, from the vibrations of 10 atoms at and around the reacting bonds, with all the others held. Each is for r²SCAN+rVV10's own states, and needn't suit a method whose value is between others.", "warnings": "The optimiser's points go through the program's interface for dynamics, which can warn of a trajectory's energy whenever the search jumps to an unrelated structure. A real change of electronic state at a given structure shows against its single point, and is then listed as a doubt."}, "known_errors": ["This sort of step missed our check against measurements. Against 3 measured activation energies of hydrides' and HCl's sticking on Si(001) and Ge(001), with zero-point terms added and the lowest of our mechanisms for each, r²SCAN+rVV10 was off by 0.33 eV on average (98% of their mean size), and too low in each. On the same structures the error was 0.26 eV (77%) in HSE06-D3(BJ), 0.21 eV (62%) in rev-vdW-DF2, 0.19 eV (57%) in RPBE. An apparent activation energy of sticking is only a rough measure of the saddle's energy from the gas.", "In 94 random steps of this kind, a second search with two to four times the tries found a path more than 0.1 eV lower, or one with no barrier, in 6, where barriers averaged 1.0 eV. Six slower ones hadn't ended, and neither search can find a mechanism that wasn't among its routes.", "On our structures, mostly of non-metals, VASP's single points repeated 133 of r²SCAN+rVV10's barriers to 0.008 eV on average (1% of their mean size), and 159 reaction energies to 0.012 eV (1%). A finer k-mesh moved such values by under 0.01 eV on average (under 1%), and by 0.17 eV at most.", "Energies are electronic ones, extrapolated to no smearing, with no zero-point, thermal or entropy terms and no spin–orbit coupling. They hold for this slab and coverage, and the slab's size wasn't varied for this case."], "doubts": ["Some of these results are doubtful; see the notes after them."], "reacting_bonds": {"site_and_mechanism": "NH₂ goes to a surface As atom and H to the other", "bonds_to_form": ["N75–As6", "H76–As4"], "bonds_to_break": ["N75–H76"], "bonds_free_to_break_or_stay": ["As4–As6"]}, "outcome": "One saddle was found on the path.", "values": [{"quantity": "barrier", "definition": "The energy of the saddle less that of the path's start.", "eV": {"r²SCAN+rVV10": 2.35, "HSE06-D3(BJ)": 2.44, "rev-vdW-DF2": 2.23, "RPBE": 2.41}, "agreement": "The slab's 3 methods with dispersion span 0.21 eV, or 9% of r²SCAN+rVV10's value.", "zero_point_term_to_add_eV": {"r²SCAN+rVV10": -0.14}}, {"quantity": "saddle's energy from the gas", "definition": "The energy of the saddle less that of the reactants apart. It's negative where the saddle lies below the gas's level.", "eV": {"r²SCAN+rVV10": 2.05, "HSE06-D3(BJ)": 2.14, "rev-vdW-DF2": 1.98, "RPBE": 2.43}, "agreement": "The slab's 3 methods with dispersion agree on the sign, and span 0.16 eV, or 8% of r²SCAN+rVV10's value. RPBE, without dispersion, has the same sign as r²SCAN+rVV10.", "zero_point_term_to_add_eV": {"r²SCAN+rVV10": -0.1}}, {"quantity": "reverse barrier", "definition": "The energy of the saddle less that of the path's end.", "eV": {"r²SCAN+rVV10": 0.52, "HSE06-D3(BJ)": 0.56, "rev-vdW-DF2": 0.44, "RPBE": 0.49}, "agreement": "The slab's 3 methods with dispersion span 0.12 eV, or 23% of r²SCAN+rVV10's value.", "zero_point_term_to_add_eV": {"r²SCAN+rVV10": -0.05}}, {"quantity": "adsorption energy", "definition": "The energy of the path's start less that of the reactants apart. It's negative where the gas binds, before it reacts. Only places near the reacting sites were searched.", "eV": {"r²SCAN+rVV10": -0.3, "HSE06-D3(BJ)": -0.3, "rev-vdW-DF2": -0.25, "RPBE": 0.02}, "agreement": "The slab's 3 methods with dispersion agree on the sign, and span 0.05 eV, or 17% of r²SCAN+rVV10's value.", "zero_point_term_to_add_eV": {"r²SCAN+rVV10": 0.04}}, {"quantity": "reaction energy", "definition": "The energy of the path's end less that of the reactants apart. It's negative where the step releases energy. The product is the minimum in which this path ends, and may not be the lowest.", "eV": {"r²SCAN+rVV10": 1.54, "HSE06-D3(BJ)": 1.58, "rev-vdW-DF2": 1.53, "RPBE": 1.94}, "agreement": "The slab's 3 methods with dispersion agree on the sign, and span 0.05 eV, or 3% of r²SCAN+rVV10's value. RPBE, without dispersion, has the same sign as r²SCAN+rVV10.", "zero_point_term_to_add_eV": {"r²SCAN+rVV10": -0.04}}, {"quantity": "reaction energy to the lowest product found", "definition": "The same equation's energy, to the lowest product of a separate search over sites and conformers, which was built by rule and relaxed by DFT. No path to that product was calculated. This case's series take this value. Its route or site, before it relaxed: NH₂ goes to a surface As atom and H to the other. In it As4 is bonded to H76, As10 and As11; As6 is bonded to N75, As14 and As12; N75 is bonded to H77, H78 and As6; H76 is bonded to As4.", "eV": {"r²SCAN+rVV10": 0.4, "HSE06-D3(BJ)": 0.4, "rev-vdW-DF2": 0.54, "RPBE": 1.03}, "agreement": "The slab's 3 methods with dispersion agree on the sign, and span 0.14 eV, or 35% of r²SCAN+rVV10's value. RPBE, without dispersion, has the same sign as r²SCAN+rVV10."}], "rate_constants": {"about": "log₁₀ of rates in s⁻¹ over one saddle at one site, by harmonic transition-state theory. Each takes its method's energies, and r²SCAN+rVV10's quantum vibrations of the atoms that the zero-point terms cover, with those under 50 cm⁻¹ raised to that. The spread is that of the methods with dispersion. It isn't the whole error, since tunnelling, other paths, anharmonic motion and the other atoms' entropy are left out. None is given where a barrier is too low for the theory, or from a molecule that the method binds by under 3kT. They haven't been checked against measurements, and aren't rates of growth or etching.", "tables": [{"of": "From the gas over the saddle. It's for a free site and an ideal gas at 1 Torr, and holds while adsorbed molecules mostly desorb again. None is given where they would mostly fill the site.", "rates": [{"celsius": 400, "log10_per_second": {"r²SCAN+rVV10": -12.1, "HSE06-D3(BJ)": -12.8, "rev-vdW-DF2": -11.6, "RPBE": -15.0}, "spread_in_decades": 1.2}, {"celsius": 550, "log10_per_second": {"r²SCAN+rVV10": -9.4, "HSE06-D3(BJ)": -9.9, "rev-vdW-DF2": -8.9, "RPBE": -11.7}, "spread_in_decades": 1.0}, {"celsius": 700, "log10_per_second": {"r²SCAN+rVV10": -7.4, "HSE06-D3(BJ)": -7.9, "rev-vdW-DF2": -7.0, "RPBE": -9.4}, "spread_in_decades": 0.9}]}, {"of": "From the path's start over the saddle. The molecule can desorb instead, so this doesn't rank gases by how readily they react.", "rates": [{"celsius": 400, "log10_per_second": {"r²SCAN+rVV10": -5.4, "HSE06-D3(BJ)": -6.1, "rev-vdW-DF2": -4.5, "RPBE": null}, "spread_in_decades": 1.6}, {"celsius": 550, "log10_per_second": {"r²SCAN+rVV10": -2.4, "HSE06-D3(BJ)": -3.0, "rev-vdW-DF2": null, "RPBE": null}}, {"celsius": 700, "log10_per_second": {"r²SCAN+rVV10": -0.3, "HSE06-D3(BJ)": -0.8, "rev-vdW-DF2": null, "RPBE": null}}]}, {"of": "Backwards from the path's end over the saddle.", "rates": [{"celsius": 400, "log10_per_second": {"r²SCAN+rVV10": 9.0, "HSE06-D3(BJ)": 8.7, "rev-vdW-DF2": 9.6, "RPBE": 9.2}, "spread_in_decades": 0.9}, {"celsius": 550, "log10_per_second": {"r²SCAN+rVV10": 9.7, "HSE06-D3(BJ)": 9.4, "rev-vdW-DF2": 10.1, "RPBE": 9.9}, "spread_in_decades": 0.7}, {"celsius": 700, "log10_per_second": {"r²SCAN+rVV10": 10.1, "HSE06-D3(BJ)": 9.9, "rev-vdW-DF2": 10.5, "RPBE": 10.3}, "spread_in_decades": 0.6}]}]}, "states": {"about": "All of these are r²SCAN+rVV10's, unless a key names another method. An atom's number is its place in the cell, and a bonded neighbour is any atom within about 1.3 times the sum of the covalent radii, which at a saddle can be a mere contact. Energies count from the surface before the step, with any arriving gas far away. An imaginary wavenumber is from DFT's curvature along a direction that the optimiser's model gave, so its size is a lower limit. Stiff vibrations are the harmonic ones above 1300 cm⁻¹, of the atoms around the reacting bonds alone. Bader's charges are left out where their basins were doubtful, and on a slab with covalent bonds between like atoms, where their signs can mislead. Löwdin's are on another scale, and are too positive by the electrons that their orbitals miss, as their mean shows. A slab's gap and edges are those of the whole thin slab at its k-points, surface states and underside included, so they aren't the material's own. Those points omit Γ, so they can overstate even the slab's gap, and serve only to compare states. Where a molecule has no bound empty level, its LUMO is a state of its box. The dipole is the whole cell's, and is positive where its positive end is on top.", "in_order": [{"state": "the surface before the step", "is": "a minimum", "lengths_Å": {"As4–As6": 2.57}, "bonded_neighbours_Å": {"As4": "As10 2.50, As11 2.50, As6 2.57", "As6": "As12 2.50, As14 2.50, As4 2.57"}, "loewdin_charges_e": {"As4": 0.08, "As6": 0.08, "mean of all atoms": 0.03}, "gap_eV": {"r²SCAN+rVV10": 1.23, "HSE06-D3(BJ)": 1.66}, "band_edges_from_the_vacuum_eV": {"r²SCAN+rVV10": {"highest_filled": -5.29, "lowest_empty": -4.06}, "HSE06-D3(BJ)": {"highest_filled": -5.51, "lowest_empty": -3.84}}, "dipole_e_Å": -0.42}, {"state": "the arriving gas", "is": "a molecule of NH₃", "lengths_Å": {"N75–H76": 1.01}, "stiff_vibrations_per_cm": [1670, 1671, 3473, 3592, 3595], "bonded_neighbours_Å": {"N75": "H76 1.01, H77 1.01, H78 1.01", "H76": "N75 1.01"}, "loewdin_charges_e": {"N75": -0.82, "H76": 0.33, "mean of all atoms": 0.04}, "homo_lumo_gap_eV": {"r²SCAN+rVV10": 6.23, "HSE06-D3(BJ)": 6.76}}, {"state": "the path's start", "is": "a minimum", "energy_eV": -0.3, "lengths_Å": {"N75–As6": 3.27, "H76–As4": 3.19, "N75–H76": 1.01, "As4–As6": 2.57}, "stiff_vibrations_per_cm": [1649, 1654, 3453, 3578, 3583], "bonded_neighbours_Å": {"As4": "As11 2.50, As10 2.51, As6 2.57", "As6": "As14 2.50, As12 2.50, As4 2.57", "N75": "H76 1.01, H78 1.01, H77 1.01", "H76": "N75 1.01"}, "loewdin_charges_e": {"As4": 0.09, "As6": 0.1, "N75": -0.79, "H76": 0.33, "mean of all atoms": 0.03}, "gap_eV": {"r²SCAN+rVV10": 1.24, "HSE06-D3(BJ)": 1.67}, "dipole_e_Å": -0.02}, {"state": "the saddle", "is": "a saddle", "energy_eV": 2.05, "lengths_Å": {"N75–As6": 2.0, "H76–As4": 1.62, "N75–H76": 1.7, "As4–As6": 2.53}, "angles_deg": {"H76–N75–As6": 88, "As4–As6–N75": 76, "N75–H76–As4": 116, "As6–As4–H76": 73}, "imaginary_wavenumber_per_cm": 942, "stiff_vibrations_per_cm": [1524, 1618, 3402, 3535], "bonded_neighbours_Å": {"As4": "H76 1.62, As10 2.48, As11 2.51, As6 2.53", "As6": "N75 2.00, As4 2.53, As12 2.53, As14 2.99", "N75": "H77 1.02, H78 1.02, As6 2.00", "H76": "As4 1.62"}, "loewdin_charges_e": {"As4": 0.21, "As6": 0.36, "N75": -0.73, "H76": 0.13, "mean of all atoms": 0.03}, "gap_eV": {"r²SCAN+rVV10": 1.0, "HSE06-D3(BJ)": 1.43}, "dipole_e_Å": -0.01}, {"state": "the path's end", "is": "a minimum", "energy_eV": 1.54, "lengths_Å": {"N75–As6": 1.86, "H76–As4": 1.51, "N75–H76": 2.94, "As4–As6": 2.53}, "stiff_vibrations_per_cm": [1550, 2189, 3430, 3562], "bonded_neighbours_Å": {"As4": "H76 1.51, As10 2.47, As11 2.51, As6 2.53", "As6": "N75 1.86, As4 2.53, As12 2.59", "N75": "H77 1.01, H78 1.02, As6 1.86", "H76": "As4 1.51"}, "loewdin_charges_e": {"As4": 0.29, "As6": 0.48, "N75": -0.77, "H76": 0.07, "mean of all atoms": 0.03}, "gap_eV": {"r²SCAN+rVV10": 0.83, "HSE06-D3(BJ)": 1.28}, "dipole_e_Å": -0.08, "other_bonds_since_the_reactants": "As6–As14 parted"}]}, "structures": {"about": "Positions in Å of the reacting groups and the atoms that hold them, with the vacuum along +z. The slab is periodic in its plane, so two bonded atoms may be printed a cell apart. The minima and saddles are r²SCAN+rVV10's.", "the path's start": "As4 6.19 6.21 16.74; As6 8.00 8.03 16.75; As10 7.17 4.41 15.30; As11 4.41 7.17 15.27; As12 9.80 7.06 15.31; As14 7.06 9.80 15.27; N75 8.34 5.83 19.15; H76 7.52 5.37 19.51; H77 8.46 6.69 19.68; H78 9.14 5.24 19.37", "the saddle": "As4 6.21 6.14 16.49; As6 8.13 7.63 17.19; As10 7.23 4.27 15.24; As11 4.34 7.24 15.24; As12 9.86 6.94 15.47; As14 7.16 9.83 15.41; N75 8.13 6.17 18.55; H76 6.57 5.77 18.03; H77 8.25 6.58 19.48; H78 8.76 5.38 18.47", "the path's end": "As4 6.22 6.11 16.42; As6 8.11 7.49 17.37; As10 7.25 4.21 15.22; As11 4.35 7.27 15.21; As12 9.82 6.95 15.51; As14 7.16 9.82 15.46; N75 8.34 6.20 18.69; H76 5.65 5.56 17.71; H77 8.95 6.53 19.43; H78 8.59 5.24 18.45"}, "notes_on_the_results": {"doubts": ["By the path's end, As6–As14 parted too. The equation doesn't show that, and the energies include it."]}, "run_times": ["relaxations with the learned potential PET-MAD and D3(BJ) (74 atoms): 26 s on 8 vCPUs (AMD EPYC).", "search for the step's paths with the learned potential PET-MAD and D3(BJ) (78 atoms): 364 s on 16 vCPUs (Intel Xeon).", "r²SCAN+rVV10 relaxation in our DFT code, with the learned potential PET-MAD choosing the steps, 8 runs (74 to 78 atoms): 61 to 434 s each on 16 vCPUs (AMD EPYC, Intel Xeon).", "r²SCAN+rVV10 single point in our DFT code, with a search for lower electronic states, 11 runs (74 to 78 atoms): 113 to 494 s each on 16 vCPUs (AMD EPYC, AMD EPYC 9755, Intel Xeon, Intel Xeon 6975P-C).", "r²SCAN+rVV10 relaxation of a molecule in our DFT code, with the learned potential PET-MAD choosing the steps (4 atoms): 12 s on 8 vCPUs (AMD EPYC).", "r²SCAN+rVV10 single point of a molecule in our DFT code, with a search for lower electronic states (4 atoms): 13 s on 8 vCPUs (AMD EPYC).", "r²SCAN+rVV10 search for saddles and their ends in our DFT code, with the learned potential PET-MAD choosing the steps (78 atoms): 1,019 s on 16 vCPUs (Intel Xeon).", "search for the lowest product with the learned potential PET-MAD and D3(BJ) (78 atoms): 167 s on 16 vCPUs (Intel Xeon).", "rev-vdW-DF2 single point in our DFT code, with a search for lower electronic states, 2 runs (74 to 78 atoms): 105 to 330 s each on 16 vCPUs (AMD EPYC, AMD EPYC 9755).", "RPBE single point in our DFT code, with a search for lower electronic states, 2 runs (74 to 78 atoms): 68 to 81 s each on 16 vCPUs (AMD EPYC).", "HSE06-D3(BJ) single point in our DFT code, with a search for lower electronic states (78 atoms): 24 s on one H100.", "ωB97M-V single point in our DFT code, with a search for lower electronic states (78 atoms): 79 s on one H100.", "rev-vdW-DF2 single point of a molecule in our DFT code, with a search for lower electronic states (4 atoms): 10 s on 8 vCPUs (AMD EPYC).", "RPBE single point of a molecule in our DFT code, with a search for lower electronic states (4 atoms): 6 s on 8 vCPUs (AMD EPYC).", "HSE06-D3(BJ) single point of a molecule in our DFT code, with a search for lower electronic states (4 atoms): 11 s on 8 vCPUs (AMD EPYC).", "HSE06-D3(BJ) single point in our DFT code, with a search for lower electronic states (74 atoms): 681 s on 16 vCPUs (AMD EPYC).", "rev-vdW-DF2 single points on 3 structures in our DFT code, with a search for lower electronic states (78 atoms): 373 s on 16 vCPUs (AMD EPYC).", "RPBE single points on 3 structures in our DFT code, with a search for lower electronic states (78 atoms): 299 s on 16 vCPUs (AMD EPYC).", "HSE06-D3(BJ) single points on 3 structures in our DFT code, with a search for lower electronic states (78 atoms): 80 s on one H100.", "r²SCAN+rVV10 force constants by finite differences in our DFT code, 4 runs (74 to 78 atoms): 542 to 2,291 s each on 16 vCPUs (AMD EPYC, Intel Xeon).", "r²SCAN+rVV10 force constants by finite differences in our DFT code (4 atoms): 40 s on 8 vCPUs (AMD EPYC)."]}